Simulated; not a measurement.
{"fragment": "Co(CH2CHCH2)(CO)3", "formula": "CoC6H5O3", "face": "CoSi(100)", "about": "Part of a network of reactions for the thermal atomic layer deposition of CoSi on itself. The slab was cut from the crystal at rev-vdW-DF2's lattice (a = 4.419 Å), and is 7.5 Å thick, with its lowest 50% of atoms held and Co and Si outermost. In rev-vdW-DF2 it had the lowest surface energy, by only 1 to 3%, of 29 endings of 6 low-index faces that aren't polar, each in its smallest cell, at chemical potentials midway between those of the film's equilibria with its two neighbouring solids. In rev-vdW-DF2's tests of this slab with Cl, CO and an adatom, a finer k-mesh than the energies' moved an energy of adsorption by up to 0.008 eV (0.5%), a wider cell (where the site was the same) by 0.005 eV (0.3%), and more held layers by 0.01 eV (0.7%), where the percentages are of those energies' mean size. The clean slab has no moment in rev-vdW-DF2, but r²SCAN+rVV10 has a magnetic state that is 20 meV an atom lower, which isn't used.", "method": "Plane-wave PAW DFT. rev-vdW-DF2 made the structures and vibrations, from starts that learned potentials proposed, and r²SCAN+rVV10, optB88-vdW and RPBE are single points on those structures. optB88-vdW is close kin to rev-vdW-DF2, so their agreement shows little, and RPBE has no dispersion, so it binds large fragments too weakly. A star marks what is adsorbed. Each fragment is alone in its cell on a clean face, where a film that grows is crowded and rough. Energies are electronic, with no zero-point energy unless they say so. The slab is Co64Si64, with its lowest 64 atoms held, in a cell of 1.56 nm² by 25 Å, with a dipole correction. Its k-mesh is 2×2 shifted for structures and 2×2 shifted for energies, which are extrapolated from a Gaussian smearing of 0.2 eV. Each energy had a search for lower electronic states. rev-vdW-DF2's also tested for a magnet, and the other methods have spin only where it found one. Free molecules and solids were relaxed in rev-vdW-DF2 too, in cells and meshes of their own, and each method has one cutoff for them and the slab. Atoms count as bonded within 1.22 times the sum of their covalent radii plus 0.1 Å, and hollows of different stacking aren't told apart. Wavenumbers are with the slab held still, so by the reduced mass the stretch of a bond to one of its atoms is too low, by up to about half where that atom is much the lighter.", "search": "The learned potential PET-MAD relaxed 112 starts, which were made by bringing the free molecule down onto the face, and as that could put its centre on the slab, 72 more that were docked. It then tried 96 changes to the lowest. Another learned potential relaxed 144 more starts. DFT relaxed 6 of the proposed structures. Its state came from none of those searches' starts, but from a second search or a saddle's descent.", "known_errors": ["Against 9 binding energies of H, O and small molecules on Ru, Rh and Ir, derived from measurements, the mean absolute error was 0.33 eV (29% of the mean size) in rev-vdW-DF2, 0.49 (43%) in r²SCAN+rVV10, 0.33 (29%) in optB88-vdW and 0.29 (25%) in RPBE. In rev-vdW-DF2, all of them were too strong. RPBE's error is mostly that of NH₃ and two alkanes, which it binds too weakly or not at all. In rev-vdW-DF2, 7 differences between them of over 0.2 eV (0.61 on average) were 25% off, and 100% had the right sign. So rev-vdW-DF2 missed our pass mark (0.2 eV and 25%, with differences under 50% off and 85% right in sign). Trends between faces are barely tested. No measured case had a halogen, a precursor or a large ligand, or was on Mo or a compound.", "In all 26 whole reactions that were checked against tabulated enthalpies (of metal halides, carbonyls and RuO₄), all four methods put the way from the gaseous precursor to the film too far uphill, by a mean 1.6 to 1.9 eV a molecule (47% to 57% of the mean size). Their spread doesn't show this error, and how it's shared among the steps is unknown.", "A random 75 early fragments were searched again, about three times as hard and from another seed. In rev-vdW-DF2 that found a state over 0.1 eV lower (3% of a mean formation energy) in 6 of them, by at most 0.8 eV. The larger ones among them had had about 50 to 65 starts on PET-MAD, where later ones have 112."], "first_starts_that_became_something_else_on_PET-MAD": {"Co(CH2CHCH2)(CO)* + 2 CO*": 1}, "adsorption_energy_eV": {"reaction": "Co(CH2CHCH2)(CO)3(g) → Co(CH2CHCH2)(CO)3*", "rev-vdW-DF2": -2.01, "r²SCAN+rVV10": -2.34, "optB88-vdW": -1.94, "RPBE": -0.17, "range": "2.17 eV, 134% of their mean size (0.40 eV without RPBE)", "signs": "agree"}, "formation_energy_eV": {"reaction": "Co(solid) + 6 CH4(g) + 3 H2O(g) → Co(CH2CHCH2)(CO)3* + 12.5 H2(g)", "rev-vdW-DF2": 7.04, "r²SCAN+rVV10": 8.08, "optB88-vdW": 6.79, "RPBE": 9.45, "range": "2.66 eV, 34% of their mean size (1.29 eV without RPBE)", "signs": "agree"}, "desorption": {"about": "Whole, by detailed balance with an ideal gas, assuming that every collision sticks with no barrier, on 15 sites a nm². It may react sooner. The adsorbate's atoms vibrate harmonically on a rigid slab, with imaginary modes and those under 50 cm⁻¹ raised to that, which understates the entropy of what is loosely bound.", "°C": [200, 300, 400], "rev-vdW-DF2_zero_point_change_on_adsorbing_eV": -0.01, "free_energy_of_adsorption_at_10_Pa_eV": {"rev-vdW-DF2": [-0.48, -0.16, 0.15], "r²SCAN+rVV10": [-0.81, -0.5, -0.18], "optB88-vdW": [-0.42, -0.1, 0.21]}, "log10_rate_constant_per_s": {"rev-vdW-DF2": [-1.3, 2.3, 4.8], "r²SCAN+rVV10": [-4.9, -0.6, 2.3], "optB88-vdW": [-0.7, 2.9, 5.3], "range": [4.2, 3.5, 3.0]}, "unbound_at_this_structure_or_too_weakly_bound_for_a_rate_in": ["RPBE"]}, "in_rev-vdW-DF2": {"bonded": "Co to 2 Co and 1 Si; C to 1 Co (×2); C to 1 Co and 1 Si; O to 1 Si", "bonds_to_the_slab_Å": {"Co1–Si(s)": [2.16], "Co1–Co(s)": [2.65, 2.67], "C2–Co(s)": [2.07], "C10–Co(s)": [1.86], "C10–Si(s)": [2.31], "O11–Si(s)": [1.84], "C14–Co(s)": [1.8]}, "own_bonds_Å": {"Co1–C5": 2.2, "C2–C5": 1.45, "Co1–C7": 2.04, "C5–C7": 1.42, "Co1–C10": 1.82, "C10–O11": 1.27, "Co1–C12": 1.78, "C12–O13": 1.16, "Co1–C14": 2.27, "C14–O15": 1.17}, "bader_charge_e": -1.29, "bader_charges_e": {"Co1": 0.33, "C2": -0.15, "C5": -0.08, "C7": -0.11, "C10": 0.38, "O11": -1.29, "C12": 0.91, "O13": -1.12, "C14": 0.8, "O15": -1.11}, "work_function_eV": {"clean": 4.79, "with_it": 4.76}, "d_band_centre_of_the_bonded_atoms_when_clean_eV": -1.15, "moment_of_the_cell_μB": 0.01, "largest_move_of_a_slab_atom_Å": 0.3, "wavenumbers_cm-1": "53 59 75 88 99 118 128 147 164 181 236 301 319 383 397 402 429 439 462 469 490 503 505 535 656 701 789 903 930 961 984 998 1183 1208 1359 1368 1430 1469 1881 1982 2955 3013 3034 3038 3122", "poses_and_their_eV_above_it_on_the_structures_mesh": [["Co to 2 Co and 1 Si; C to 1 Co (×2); C to 1 Co and 1 Si; O to 1 Si", 0.0], ["Co to 1 Co and 1 Si; C to 1 Co and 1 Si; O to 1 Co; C to 1 Co", 0.1], ["Co to 1 Co and 1 Si; C to 1 Co and 1 Si; O to 1 Co; C to 1 Co", 0.26], ["Co to 1 Co and 1 Si; C to 1 Co (×2); O to 1 Si", 0.58]], "structure_Å": "Co1 0.00 0.00 1.76; C2 -1.78 2.45 2.09; H3 -2.77 2.86 2.35; H4 -1.02 3.24 2.14; C5 -1.46 1.25 2.83; H6 -2.30 0.59 3.04; C7 -0.24 1.01 3.52; H8 -0.25 0.28 4.34; H9 0.48 1.82 3.64; C10 1.07 1.37 1.22; O11 1.81 2.28 1.71; C12 -0.73 -1.46 2.45; O13 -1.16 -2.41 2.96; C14 1.90 -1.25 1.85; O15 2.52 -1.30 2.84; Co(s) 0.73 1.06 -0.59; Si(s) -0.97 -0.58 -0.08; Co(s) 1.47 -1.47 0.12; Co(s) -1.79 1.73 0.15; Si(s) 2.50 2.78 0.08"}, "doubts": ["Some of these results are doubtful; see the notes after them."], "notes_on_the_results": {"doubts": ["It has a moment, but r²SCAN+rVV10 would make the whole slab a magnet. So that method ran without spin, and its energy includes rev-vdW-DF2's change with spin, of -0.00 eV.", "In DFT 2 of its 6 starts didn't stay whole, and the lowest of those became Co(CH2CHCH2)(CO)2* + CO*, so this minimum may be a high and short-lived one, whose energy is no guide to how strongly the face binds it."]}, "run_times": ["a search for a fragment's poses with the learned potential PET-MAD (143 atoms): 3,067 s on 16 vCPUs (AMD EPYC).", "relaxations with a learned potential, and not DFT (143 atoms): 37 s on one shared H100.", "rev-vdW-DF2 relaxation of a slab, 7 runs (128 to 143 atoms): 64 to 2,129 s each on 16 vCPUs (AMD EPYC).", "rev-vdW-DF2 single point on a slab, with a search for lower electronic states, 4 runs (128 to 143 atoms): 49 to 2,704 s each on 16 vCPUs (AMD EPYC).", "r²SCAN+rVV10 single point on a slab, with a search for lower electronic states, 2 runs (128 to 143 atoms): 196 to 242 s each on 16 vCPUs (AMD EPYC).", "optB88-vdW single point on a slab, with a search for lower electronic states, 2 runs (128 to 143 atoms): 63 to 626 s each on 16 vCPUs (AMD EPYC).", "RPBE single point on a slab, with a search for lower electronic states, 2 runs (128 to 143 atoms): 44 to 510 s each on 16 vCPUs (AMD EPYC).", "rev-vdW-DF2 force constants of an adsorbate by finite differences in the DFT code, 3 runs (143 atoms): 1,670 to 1,992 s each on 16 vCPUs (AMD EPYC)."]}